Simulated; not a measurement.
{"material": "amorphous Si₉₀B₁₀ oxynitride with 68% N", "nominal_atomic_percent": {"B": 4.07, "N": 40.3, "O": 18.97, "Si": 36.66}, "how_its_cells_were_made": "The learned potential PET-MAD-S 1.6 cooled 6 melts of about 99 atoms (starting temperature 3700 to 4100 K) at 100 to 110 K/ps, with its pressure corrected to DFT's, to 45% of their starting temperature, and then to 300 K in a few ps. VASP, in r²SCAN+rVV10 without spin, then relaxed each glass's atoms and volume at 0 K. Springs kept the hot anions from pairing. So fast a quench leaves more disorder than a real glass has, and the composition may really crystallise or unmix.", "caution": "Some of these results are doubtful; see the notes after them.", "cell": "Number 2 of 6. One cell's values scatter about the glass's.", "atoms_in_the_cell": {"B": 4, "N": 40, "O": 20, "Si": 37}, "structure": {"method": "A learned potential's quench, last relaxed in r²SCAN+rVV10 by our DFT code.", "cubic_cell_side_angstrom": 10.433, "positions_angstrom": {"B": [[7.85, 5.15, 6.84], [6.79, 9.84, 9.94], [7.05, 1.28, 5.08], [2.27, 1.91, 7.76]], "N": [[3.96, 4.68, 7.6], [1.27, 4.99, 6.01], [1.84, 9.83, 5.5], [6.83, 8.83, 3.2], [3.23, 1.21, 4.09], [9.14, 5.56, 7.14], [9.85, 7.71, 9.21], [6.75, 6.49, 1.9], [4.5, 6.37, 10.19], [3.07, 1.78, 1.16], [6.86, 0.8, 10.18], [6.13, 9.25, 8.78], [0.61, 2.35, 10.37], [0.27, 9.74, 10.33], [1.9, 7.18, 10.3], [4.4, 9.04, 4.42], [6.68, 4.71, 6.59], [4.68, 5.29, 2.58], [3.0, 6.88, 5.79], [10.0, 9.69, 6.34], [7.51, 8.4, 6.37], [9.96, 5.24, 3.58], [10.16, 5.11, 9.56], [5.82, 6.75, 4.71], [7.7, 8.93, 0.35], [2.09, 3.46, 2.91], [5.02, 7.78, 7.16], [7.75, 1.61, 3.87], [7.36, 0.6, 6.3], [3.84, 3.99, 4.88], [8.28, 2.76, 9.62], [5.18, 2.61, 2.84], [0.47, 7.67, 4.41], [9.88, 2.86, 3.13], [9.17, 0.86, 1.43], [5.77, 2.31, 7.89], [2.59, 4.41, 10.09], [5.67, 1.79, 5.28], [4.41, 8.05, 1.59], [4.26, 0.02, 6.85]], "O": [[0.72, 5.14, 1.43], [8.64, 9.96, 8.49], [7.47, 2.87, 1.55], [7.25, 4.28, 3.71], [8.29, 6.89, 4.38], [1.07, 0.81, 2.25], [7.51, 6.78, 8.67], [3.62, 9.02, 9.44], [9.22, 7.67, 2.16], [2.17, 5.87, 3.52], [9.2, 3.57, 5.62], [5.25, 2.51, 0.2], [2.98, 2.1, 8.92], [5.05, 0.13, 1.98], [10.42, 3.22, 7.82], [5.71, 4.33, 9.23], [9.85, 10.27, 3.84], [1.35, 0.91, 7.78], [1.56, 8.76, 8.02], [2.45, 2.68, 6.66]], "Si": [[2.34, 2.68, 10.29], [5.7, 1.03, 6.8], [3.44, 10.25, 5.17], [4.46, 7.51, 5.51], [8.98, 3.97, 4.09], [1.66, 6.47, 4.99], [4.08, 4.95, 9.31], [0.97, 8.36, 9.48], [8.06, 1.72, 0.55], [6.16, 5.72, 3.39], [5.11, 9.15, 2.82], [6.82, 2.76, 2.99], [0.57, 4.17, 2.69], [10.26, 4.32, 6.63], [9.89, 3.34, 9.37], [1.25, 5.52, 10.4], [4.55, 9.18, 8.06], [9.14, 6.28, 8.72], [6.62, 7.87, 7.78], [9.66, 6.9, 3.53], [7.09, 7.93, 4.74], [0.33, 9.34, 4.84], [5.11, 6.45, 1.36], [0.3, 0.79, 0.76], [3.55, 7.78, 0.07], [4.42, 2.43, 4.38], [1.09, 9.96, 7.04], [8.42, 9.81, 6.86], [9.31, 1.21, 3.12], [4.72, 1.65, 1.46], [6.39, 2.38, 9.45], [7.64, 8.03, 1.84], [5.56, 4.01, 7.57], [2.86, 4.27, 6.32], [9.12, 9.11, 9.82], [2.31, 1.76, 2.71], [3.27, 4.69, 3.4]]}}, "density": {"method": "The volume that VASP's r²SCAN+rVV10 gave after the learned potential's quench.", "known_error": "It was 4% from the measured density (root mean square) in 45 oxide glasses and dense films.", "g_per_cm3": 2.87}, "thermal_conductivity": {"method": "Calculated by the harmonic theory of Allen and Feldman, in r²SCAN+rVV10 without spin, by our plane-wave PAW DFT code. That relaxed the cell's atoms again at its volume, to 0.003 eV/Å, and found its force constants by perturbation theory, at 500 eV and Γ. They were interpolated to 4×4×4 wavevectors, with the long-ranged forces of the Born charges. A mode's diffusivity sums its couplings to the others by the heat flux, and we gave that sum's delta function a Gaussian's standard deviation of 1.8 meV, which is four spacings of the lower half of the modes. The modes have Bose–Einstein statistics, and the structure is frozen at every temperature. Anharmonicity, the long free paths of sound waves, any electrons' heat and a film's interfaces are left out.", "known_error": "It usually reads low, and it failed its check on films. For about 55 bulk oxide glasses at room temperature, it gave a median 0.8 of the measured value, and 0.65 to 1.1 for eight in ten. About a quarter of those were measured as diffusivities, which we multiplied by our own heat capacities. For 19 oxide and nitride films the median was 0.8 too, but that range was 0.5 to 1.6, and it predicted the changes between one laboratory's films no better than assuming none. In–Zn and In–Ga–Zn oxides read 0.45 to 0.75, and no oxide of Hf or Zr could be checked. Other temperatures are nearly unchecked, and the cold values can be much lower still, as Si₃N₄'s was at 100 K.", "cautions": ["Some of these results are doubtful; see the notes after them."], "at_300_k_w_per_m_k": 1.27, "along_x_y_and_z_at_300_k_w_per_m_k": [1.38, 1.14, 1.3], "by_temperature_w_per_m_k": {"100 K": 0.472, "150 K": 0.758, "200 K": 0.979, "250 K": 1.15, "300 K": 1.27, "400 K": 1.45, "500 K": 1.55, "600 K": 1.62}, "notes_on_the_results": {"cautions": ["In this cell, halving or doubling the Gaussian changes the value at 100 K by 10%."]}}, "dielectric_response": {"method": "Perturbation theory in r²SCAN+rVV10 by our DFT code, on a shifted 2×2×2 mesh, with the ions' part from the harmonic modes at Γ. One soft mode can dominate that part in a cell.", "known_error": "These weren't themselves checked against measurements. In 356 oxide cells both constants were a median 2% above those of a method in VASP, whose static constant erred by about 25% against measured oxides. That one was 1.6 to 1.8 times too high for five of nine films with much La or Zr, and only 0.4 to 0.6 of the four highest measured constants, those of Nb₂O₅, SrTa₂O₆, LaLuO₃ and a bismuth borate.", "electronic_dielectric_constant": 3.52, "static_dielectric_constant": 8.81, "mean_born_charges_e": {"B": 2.18, "N": -2.29, "O": -1.98, "Si": 3.31}}, "notes_on_the_results": {"caution": ["In this cell, as last relaxed in r²SCAN+rVV10 by our DFT code, boron has only two neighbours within 2 Å at 1 of 4 sites. The learned potential's fast quench often leaves such atoms, which a real glass needn't have. In r²SCAN+rVV10, cells with them typically have a harmonic mode at 1,800 to 2,100 cm⁻¹, which cells without them lack."]}, "run_times": ["r²SCAN+rVV10 relaxation, perturbation theory with a field and Allen–Feldman sums in our DFT code (101 atoms): 354 s on 16 vCPUs (AMD EPYC)."]}